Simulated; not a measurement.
{"formula": "YNi2Al2", "space_group": "P4/nmm", "property": "electric field gradients and quadrupole couplings", "method": {"name": "r²SCAN", "program": "our DFT code", "known_error": "In our tests on 74 crystals, 83 quadrupole couplings of various elements lay typically 10% from the measured ones, and within 25% four times in five, though small ones can be far off."}, "notes": ["The gradients are for atoms at rest. Vzz is the tensor's principal value of largest size. A coupling is the size of eQVzz/h, for the isotope's tabulated quadrupole moment Q (Stone, IAEA, INDC(NDS)-0833, 2021). A site's number counts its element's sites in the structure's order."], "caution": "Some of these results are doubtful; see the notes after them.", "structure": {"origin_choice": 2, "cell": {"a": 4.108, "c": 9.622}, "sites": [["Y", "2c", 0.25, 0.25, 0.2434], ["Ni", "2a", 0.75, 0.25, 0], ["Ni", "2c", 0.25, 0.25, 0.6329], ["Al", "2b", 0.75, 0.25, 0.5], ["Al", "2c", 0.25, 0.25, 0.8786]], "relaxed_in": "r²SCAN", "starting_structure": "a calculated one from the Alexandria database"}, "values": {"sites": {"Y": {"Vzz_1e21_V_per_m2": 3.0, "asymmetry": 0.0}, "Ni1": {"Vzz_1e21_V_per_m2": 0.53, "asymmetry": 0.0, "isotope": "61Ni", "quadrupole_coupling_size_MHz": 2.06, "highest_NQR_line_MHz": 1.03}, "Ni2": {"Vzz_1e21_V_per_m2": 1.68, "asymmetry": 0.0, "isotope": "61Ni", "quadrupole_coupling_size_MHz": 6.59, "highest_NQR_line_MHz": 3.3}, "Al1": {"Vzz_1e21_V_per_m2": -0.24, "asymmetry": 0.0, "Vzz_axis": "along c", "isotope": "27Al", "quadrupole_coupling_size_MHz": 0.843, "highest_NQR_line_MHz": 0.253}, "Al2": {"Vzz_1e21_V_per_m2": -0.17, "asymmetry": 0.0, "Vzz_axis": "along c (towards a neighbouring Ni)", "isotope": "27Al", "quadrupole_coupling_size_MHz": 0.591, "highest_NQR_line_MHz": 0.177}}}, "ground_state": {"method": "r²SCAN", "program": "our DFT code", "energy_above_hull_meV_per_atom": 56, "magnetic_order": "none"}, "notes_on_the_results": {"notes": ["At Al2, a coarser mesh of k-points changes the gradient by 7%.", "By Löwdin's projections, Al1's p orbital along the axis of Vzz holds 0.87 electrons, and the two across it 0.78 each on average; Al2's p orbital along the axis of Vzz holds 0.85 electrons, and the two across it 0.87 each on average. These counts move charge from anions to cations, so they compare only between sites with like neighbours, and to about 0.03 electron. In our tests an imbalance of under 0.2 electron followed the gradient poorly.", "The gradient at Ni1 and Ni2 is less sure than the known error says. In our repeats of gradients over 0.3 × 10²¹ V/m² that passed our other checks, our DFT code's and VASP's sizes differed by over a quarter at 17 of 48 sites of Ni and 12 of 44 of Ir, against 4% of all others.", "At Y, Ni1 and Ni2, a coarser mesh of k-points may change the gradient by up to a quarter, or by 0.04 × 10²¹ V/m² where it is small.", "The remaining notes are on the crystal's structure and ground state.", "Another structure of this formula, one from OQMD in space group I4/mmm, lies 10 meV per atom below the crystal."]}, "run_times": {"this_property": ["Our DFT code, r²SCAN single point with electric field gradients (10 atoms, 2,352 k-points): 18 s on 16 vCPUs (AMD EPYC).", "Our DFT code, r²SCAN single point with electric field gradients (10 atoms, 1,152 k-points): 37 s on 4 vCPUs (Intel Xeon).", "Our DFT code, r²SCAN single point (10 atoms, 576 k-points): 23 s on 4 vCPUs (AMD EPYC).", "Together these used 8.8 vCPU-minutes."]}}